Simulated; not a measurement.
{"formula": "Y2Co2Cu", "space_group": "C2/c", "property": "orbital make-up of the electronic states", "method": {"name": "r²SCAN, with Löwdin's projections of the states", "program": "our DFT code", "known_error": "In our tests on 61 crystals, our DFT code and VASP agreed within 0.05 eV on a centre and 1 point on a share nine times in ten, but another choice of orbitals often changes a share by 10 to 60% of itself, and typically moves a centre by 0.1 eV, or by 0.3 for an early metal's d and 0.7 for a metal's p."}, "notes": ["Our DFT code projects the states on free atoms' orbitals, made orthogonal by Löwdin's method, and our own script averages over energy, so counts and shares are approximate.", "A shell's centre is the mean energy of the middle 80% of its filled states, over all its element's atoms, and its marks are the means around their 10% and 90% points. Its count includes its share of the bonds, so a formally empty shell has one too.", "Energies are from the Fermi level, and states are counted down to −12 eV, or −17 for Y 4d. A shell may have gaps between its marks, so its centre is a mean and needn't be a level. Weight in a distant band can pull a mark far out, and the centre too.", "Densities of states are of both spins, and are converged to about 5%, except beside narrow peaks and in dips. Those at the Fermi level are averaged over about 0.1 eV, so beside a steep edge they take in its tail.", "The rest of the states lies in shells that aren't named, such as most elements' outer s, or in no orbital, as between the atoms. Most metals' empty p shells aren't projected on, so their neighbours' counts and shares take in part of that weight.", "The d shell of Y is wide enough to take in part of the neighbours' states, so its weight in the filled states and at the Fermi level can be too high.", "The remaining notes are on the crystal's structure and ground state.", "r²SCAN puts the magnetic metals Cr, Fe and Co too low in energy beside many of their compounds, so one that has been made can seem unstable, most of all where that element is among its competing phases.", "r²SCAN can give a metal moments that are too large, or that the real one lacks, and can choose the wrong order."], "values": {"filled_shells": {"Y 4d": {"electrons_per_atom": 2.2, "centre_eV": -2.11, "lower_mark_eV": -4.2, "upper_mark_eV": -0.4}, "Co 3d": {"electrons_per_atom": 7.9, "centre_eV": -1.97, "lower_mark_eV": -3.5, "upper_mark_eV": -0.7}, "Cu 3d": {"electrons_per_atom": 9.7, "centre_eV": -3.26, "lower_mark_eV": -3.8, "upper_mark_eV": -2.0}}, "states_at_the_fermi_level_per_eV_per_atom": 0.52, "mean_states_per_eV_per_atom_in_ranges_from_the_fermi_level": {"−1.5 to 0 eV": 1.14, "−0.3 to 0 eV": 0.55, "0 to 0.3 eV": 0.57, "0 to 1.5 eV": 0.91}, "shares_at_the_fermi_level_percent": {"Y 4d": 41, "Co 3d": 33, "Cu 3d": 3, "the rest": 23}, "states_at_the_fermi_level_per_eV_per_atom_of_its_element": {"Y 4d": 0.53, "Co 3d": 0.42, "Cu 3d": 0.084}}, "structure": {"cell": {"a": 8.512, "b": 5.419, "c": 8.036, "beta": 103.66}, "sites": [["Y", "8f", 0.1528, 0.1253, 0.1531], ["Co", "8f", 0.1316, 0.37, 0.503], ["Cu", "4e", 0, 0.6303, 0.25]], "relaxed_in": "r²SCAN", "starting_structure": "a calculated one from the Alexandria database"}, "ground_state": {"method": "r²SCAN", "program": "our DFT code", "energy_above_hull_meV_per_atom": 113, "magnetic_order": "antiferromagnetic"}, "notes_on_the_results": {"notes": ["Within 1.5 eV of the Fermi level the density of states, per eV and atom and averaged over about 0.1 eV, is highest (1.60) at −1.30 eV. Within 1.5 eV of the Fermi level it is lowest (0.52) at the Fermi level.", "The remaining notes are on the crystal's structure and ground state.", "Another structure of this formula, one from Alexandria in space group Immm, lies 49 meV per atom below the crystal."]}, "run_times": {"this_property": ["Our DFT code, r²SCAN single point with density of states (10 atoms, 320 k-points, 2,025-point k-mesh for the density of states, spin-polarised): 6.5 min on 16 vCPUs (Intel Xeon)."]}}